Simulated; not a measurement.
{"formula": "Au6SnSb", "space_group": "I4/mmm", "property": "plasma frequency and Fermi velocity", "method": {"name": "r²SCAN", "program": "The DFT code and BoltzTraP2 26.3.1", "known_error": "In our tests on 28 metals, its plasma frequencies missed the measured ones by 13% in the median and were mostly too high, most of all in the magnets Fe and FeSn, at 1.7 and 2.6 times the measured."}, "notes": ["BoltzTraP2 interpolated the bands from 12557 irreducible k-points. The sums over the Fermi surface are at 300 K, without spin–orbit coupling. The plasma frequency is Drude's, unscreened. All electrons are taken to have one mean free path λ, which isn't calculated. Correlations that make electrons heavier are left out."], "values": {"plasma_frequency_eV": 5.15, "rms_fermi_velocity_1e5_m_per_s": 9.88, "resistivity_times_mean_free_path_1e-16_ohm_m2": 19.4, "lowest_plasma_frequency_eV": 4.69, "highest_plasma_frequency_eV": 5.97, "resistivity_times_mean_free_path_along_best_axis_1e-16_ohm_m2": 15.3, "resistivity_times_mean_free_path_along_worst_axis_1e-16_ohm_m2": 22.5}, "structure": {"cell": {"a": 5.256, "c": 11.302}, "sites": [["Au", "4e", 0, 0, 0.2476], ["Au", "8g", 0, 0.5, 0.1276], ["Sn", "2a", 0, 0, 0], ["Sb", "2b", 0, 0, 0.5]], "relaxed_in": "r²SCAN", "starting_structure": "a calculated one from the Alexandria database"}, "ground_state": {"method": "r²SCAN", "program": "dft", "energy_above_hull_meV_per_atom": 75, "magnetic_order": "none"}, "notes_on_the_results": {"notes": ["The plasma frequency is 4.69 eV in the ab plane and 5.97 along c, with a root mean square of 5.15. On their own k-mesh, these sums have 0.20 states per eV and atom at the Fermi level.", "The resistivity times λ is 22.5 × 10⁻¹⁶ Ω m² in the ab plane and 15.3 along c, with a harmonic mean of 19.4.", "The remaining notes are on the crystal's structure and ground state.", "The crystal's relaxation began in space group Fmmm with 8 atoms in the primitive cell, and ended within 0.03 Å of the higher symmetry of space group I4/mmm."]}, "run_times": {"this_property": ["r²SCAN single point with band energies (8 atoms, 288 k-points, bands at 102 k-points): 28 s on 4 vCPUs (AMD EPYC).", "r²SCAN single point with band energies, 25 runs (8 atoms, 288 k-points): from 12 s (bands at 251 k-points) to 61 s (bands at 793 k-points) on 16 vCPUs (AMD EPYC), summing to 9.0 min.", "BoltzTraP2, band interpolation and Boltzmann transport, 4 runs (8 atoms, 5 bands): from 9 s (251 irreducible k-points) to 24 s (1,586 irreducible k-points) on 4 vCPUs (AMD EPYC), summing to 54 s.", "BoltzTraP2, band interpolation and Boltzmann transport, 2 runs (8 atoms, 5 bands): 62 s (4,291 irreducible k-points) and 12 min (12,557 irreducible k-points) on 32 vCPUs.", "Together these used 9.4 vCPU-hours."]}}